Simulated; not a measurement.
{"formula": "Ag5(BF4)2F4", "space_group": "P-1", "property": "Bader charges", "method": {"name": "r²SCAN, with Bader's analysis of the density", "program": "our DFT code", "known_error": "In our tests on over 100 crystals, our DFT code's and VASP's mean charges of an element differed by 0.01 e in the median, and by about 0.3 e at most, in perchlorates, where our DFT code's match a calculation with all the electrons."}, "notes": ["Sites are numbered by element in the order of the structure's list, and are given only where an element's atoms differ by 0.05 e or more.", "A Bader charge is not an oxidation state: in a salt it's usually smaller, and in an alloy it also counts how the atoms share the space.", "Our own script averages the atoms' charges, and gives any maximum of the density on a bond between two like atoms of a non-metal or metalloid to those atoms.", "The remaining notes are on the crystal's structure and ground state.", "r²SCAN can choose the wrong magnetic order, or give one to a crystal that really has none."], "caution": "The crystal's structure or ground state is in some doubt; see the notes after the results.", "structure": {"cell": {"a": 6.664, "b": 6.765, "c": 6.704, "alpha": 64.77, "beta": 68.29, "gamma": 71.3}, "sites": [["Ag", "1a", 0, 0, 0], ["Ag", "2i", 0.0849, 0.3416, 0.3177], ["Ag", "2i", 0.4454, 0.7853, 0.1844], ["B", "2i", 0.388, 0.7419, 0.6865], ["F", "2i", 0.0716, 0.7107, 0.2816], ["F", "2i", 0.2335, 0.8698, 0.5604], ["F", "2i", 0.193, 0.148, 0.0657], ["F", "2i", 0.2972, 0.5678, 0.8736], ["F", "2i", 0.4407, 0.8747, 0.765], ["F", "2i", 0.4206, 0.3482, 0.4526]], "relaxed_in": "r²SCAN", "starting_structure": "a calculated one from the Alexandria database"}, "values": {"mean_charges_e": {"Ag": 0.91, "B": 2.51, "F": -0.8}, "charges_of_unlike_sites_e": {"Ag1": 1.17, "Ag2": 0.86, "Ag3": 0.83, "F1": -0.69, "F2": -0.85, "F3": -0.68, "F4": -0.85, "F5": -0.86, "F6": -0.85}, "mean_basin_volumes_Å3": {"Ag": 18.1, "B": 1.0, "F": 13.0}}, "ground_state": {"method": "r²SCAN", "program": "our DFT code", "energy_above_hull_meV_per_atom": 14, "magnetic_order": "antiferromagnetic"}, "notes_on_the_results": {"notes": ["The remaining notes are on the crystal's structure and ground state.", "The crystal's relaxation moved far from the starting structure.", "Without a U, the gap in r²SCAN of a compound with moments on an open d shell can be several times too narrow."]}, "run_times": {"this_property": ["Our DFT code, r²SCAN single point with Bader charges (38 atoms, 90 k-points, spin-polarised): 2.3 min on 16 vCPUs (AMD EPYC)."]}}